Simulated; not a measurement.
{"formula": "C14H17NO3", "space_group": "P-1", "property": "spin–orbit splittings at the band edges", "method": {"name": "r²SCAN with spin–orbit coupling", "program": "dft", "known_error": "In our tests on 11 semiconductors with no atom heavier than tellurium, r²SCAN's split-off energies were typically 5% under the measured ones (in Carrier and Wei, arXiv:cond-mat/0403409), while its gaps are usually too narrow, and its spin splittings have had only one test against measurement (Sakano et al., arXiv:1205.3005)."}, "notes": ["The bands, and so the gap, were made self-consistent with spin–orbit coupling, with no atom moved.", "The crystal has an inversion, which with time reversal keeps every level twofold, so no band's spins are split.", "Coordinates of k are in the reciprocal axes of the conventional cell.", "The remaining notes are on the crystal's structure and ground state.", "In a crystal of molecules, the gap in r²SCAN+rVV10 was typically 35 to 45% narrower than by G₀W₀ in our tests."], "structure": {"cell": {"a": 5.222, "b": 8.906, "c": 13.52, "alpha": 75.07, "beta": 81.93, "gamma": 82.29}, "sites": [["C", "2i", 0.0294, 0.2721, 0.4346], ["C", "2i", 0.1038, 0.9498, 0.7347], ["C", "2i", 0.1485, 0.1678, 0.9401], ["C", "2i", 0.1451, 0.7932, 0.7838], ["C", "2i", 0.1916, 0.6228, 0.5373], ["C", "2i", 0.2206, 0.324, 0.3611], ["C", "2i", 0.2365, 0.4421, 0.85], ["C", "2i", 0.2893, 0.0201, 0.6586], ["C", "2i", 0.3563, 0.2805, 0.9045], ["C", "2i", 0.3693, 0.7027, 0.7554], ["C", "2i", 0.4362, 0.7839, 0.1704], ["C", "2i", 0.4446, 0.2296, 0.3248], ["C", "2i", 0.4705, 0.2977, 0.9993], ["C", "2i", 0.4881, 0.0687, 0.3697], ["H", "2i", -0.0099, 0.2098, 0.9908], ["H", "2i", 0.0736, -0.0178, 0.244], ["H", "2i", 0.0249, 0.1503, 0.4749], ["H", "2i", 0.0036, 0.7391, 0.8439], ["H", "2i", 0.0681, 0.148, 0.8751], ["H", "2i", 0.2028, 0.4489, 0.327], ["H", "2i", 0.2364, 0.0555, 0.9823], ["H", "2i", 0.2602, 0.1436, 0.6218], ["H", "2i", 0.2681, 0.7171, 0.1929], ["H", "2i", 0.3218, 0.3519, 0.0483], ["H", "2i", 0.3458, 0.0126, 0.429], ["H", "2i", 0.3671, 0.9037, 0.1329], ["H", "2i", 0.3665, 0.6313, 0.0218], ["H", "2i", 0.3952, 0.4952, 0.1848], ["H", "2i", 0.4607, 0.8174, 0.9554], ["H", "2i", 0.5079, 0.6178, 0.4449], ["H", "2i", 0.5184, 0.787, 0.2397], ["O", "2i", 0.0014, 0.4758, 0.8464], ["O", "2i", 0.2322, 0.4838, 0.583], ["O", "2i", 0.3497, 0.6921, 0.4585], ["N", "2i", 0.4161, 0.5455, 0.8074]], "relaxed_in": "r²SCAN+rVV10", "starting_structure": "a measured one from the Crystallography Open Database"}, "values": {"r²SCAN_gap_without_the_coupling_eV": 2.57, "r²SCAN_gap_with_the_coupling_eV": 2.57, "valence_top_at": "zone-boundary point k = (0.5, 0, 0.5)", "conduction_bottom_at": "zone-boundary point k = (0, 0.5, 0)", "valence_spin_splitting_meV": 0, "valence_spin_splitting_coefficient_α_eV_Å": 0, "conduction_spin_splitting_meV": 0, "conduction_spin_splitting_coefficient_α_eV_Å": 0}, "ground_state": {"method": "r²SCAN+rVV10", "program": "dft", "energy_above_hull_meV_per_atom": 138, "magnetic_order": "none"}, "notes_on_the_results": {"notes": ["Without the coupling, neither edge is a threefold level that lies clear of the other bands, so no split-off energy is given.", "The remaining notes are on the crystal's structure and ground state.", "Its volume ends 7% smaller than in the measured structure from which it began. The calculation leaves out thermal and zero-point expansion."]}, "run_times": {"this_property": ["r²SCAN single point, 2 runs (70 atoms): 11 s (24 k-points) and 70 s (80 k-points) on 16 vCPUs (Intel Xeon).", "r²SCAN single point with band energies, 3 runs (70 atoms, 24 k-points): from 17 s (bands at 30 k-points) to 34 s (bands at 81 k-points) on 16 vCPUs (Intel Xeon), summing to 69 s.", "r²SCAN+SOC single point with band energies (70 atoms, 24 k-points, with a search for the band edges over many further k-points): 49 s on 16 vCPUs (Intel Xeon).", "Together these used 53 vCPU-minutes."]}}